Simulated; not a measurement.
{"formula": "Cs2S2O8", "space_group": "P2_1/c", "property": "Seebeck coefficient against doping and temperature", "of": {"carriers": "electrons"}, "method": {"name": "Boltzmann equation at a constant relaxation time, on HSE06's bands with spin–orbit coupling", "program": "The DFT code and BoltzTraP2 26.3.1", "known_error": "In our only tests with gaps over 1 eV in r²SCAN, on three oxides and TiCoSb, whose gaps reach 2.2 eV, it fell short of all 14 measured coefficients, typically by a third. Our tests had bands that were fitted to HSE06's levels at fewer k-points. Our checks add no k-points between the lines that a note describes, so a value can occasionally be off by several times what they show, above all where many bands cross near an edge, as in a supercell."}, "notes": ["Each mass is that of one parabolic band with as many electrons and the same conductivity or Seebeck coefficient.", "While one sign of carrier conducts, the coefficient depends on how the relaxation time changes with energy, and not on its length. The second set of values has scattering in proportion to the density of states, which in doped crystals missed measurements by more, nearly always falling short, and sometimes had the wrong sign.", "The highest power factor is sought among the dopings of 10¹⁷ to 10²¹ per cm³ that give the coefficient the carriers' own sign, and leave the Fermi level within 0.5 eV of the gap.", "Doping only moves the Fermi level in the static crystal's bands, which is crude at 10²¹ per cm³. Phonon drag and polarons are left out, and whether the crystal can be so doped or so heated isn't calculated.", "The remaining notes are on the crystal's structure and ground state.", "The gap in r²SCAN is typically 20 to 30% too narrow, by our tests."], "caution": "Some of these results are doubtful; see the notes after them.", "values": {"net_doping_per_cm3": [1e+18, 1e+19, 1e+20, 1e+21], "seebeck_coefficient_microvolt_per_K": {"300 K": [-770, -571, -372, -167], "600 K": [-781, -583, -384, -177], "900 K": [-784, -585, -386, -179]}, "seebeck_coefficient_with_scattering_by_density_of_states_microvolt_per_K": {"300 K": [-767, -569, -370, -168], "600 K": [-787, -588, -389, -184], "900 K": [-790, -591, -392, -186]}, "seebeck_coefficient_by_axis_microvolt_per_K": {"best conducting": {"300 K": [-775, -576, -377, -171], "600 K": [-783, -585, -386, -179], "900 K": [-785, -586, -387, -180]}, "second": {"300 K": [null, null, null, null], "600 K": [null, null, null, null], "900 K": [null, null, null, null]}, "third": {"300 K": [-748, -550, -350, -145], "600 K": [-771, -573, -373, -168], "900 K": [-778, -579, -380, -174]}}, "conductivity_over_relaxation_time_1e18_per_ohm_m_s": {"300 K": [0.0014, 0.014, 0.13, 1.2], "600 K": [0.00076, 0.0075, 0.075, 0.67], "900 K": [0.00052, 0.0052, 0.051, 0.46]}, "conductivity_over_relaxation_time_by_axis_1e18_per_ohm_m_s": {"best conducting": {"300 K": [0.0036, 0.036, 0.35, 3.2], "600 K": [0.002, 0.02, 0.2, 1.8], "900 K": [0.0014, 0.014, 0.14, 1.2]}, "second": {"300 K": [null, null, null, null], "600 K": [null, null, null, null], "900 K": [null, null, null, null]}, "third": {"300 K": [0.00012, 0.0012, 0.011, 0.095], "600 K": [5.7e-05, 0.00057, 0.0056, 0.049], "900 K": [3.7e-05, 0.00037, 0.0037, 0.033]}}, "fermi_level_above_the_conduction_band_bottom_eV": {"300 K": [-0.2, -0.14, -0.08, -0.01], "600 K": [-0.42, -0.31, -0.19, -0.06], "900 K": [-0.66, -0.48, -0.3, -0.11]}, "conductivity_mass_in_electron_masses": {"300 K": [21, 21, 21, 23], "600 K": [37, 37, 38, 42], "900 K": [55, 55, 55, 61]}, "seebeck_mass_in_electron_masses": {"300 K": [8.5, 8.5, 8.4, 7.2], "600 K": [4.6, 4.6, 4.6, 3.9], "900 K": [3.2, 3.2, 3.1, 2.7]}, "highest_power_factor_over_relaxation_time_1e10_W_per_m_K2_s": {"300 K": 3.5, "600 K": 2.2, "900 K": 1.5}, "doping_at_that_power_factor_per_cm3": {"300 K": 7e+20, "600 K": 8e+20, "900 K": 8e+20}, "seebeck_coefficient_at_that_power_factor_microvolt_per_K": {"300 K": -199, "600 K": -202, "900 K": -205}, "gap_of_these_bands_eV": 6.27}, "structure": {"cell": {"a": 6.466, "b": 8.428, "c": 9.923, "beta": 125.42}, "sites": [["Cs", "4e", 0.0871, 0.1232, 0.354], ["S", "4e", 0.4256, 0.6353, 0.6343], ["O", "4e", 0.2536, 0.5766, 0.6707], ["O", "4e", 0.3097, 0.1448, 0.7264], ["O", "4e", 0.3374, 0.7286, 0.025], ["O", "4e", 0.4117, 0.0184, 0.0231]], "relaxed_in": "r²SCAN", "starting_structure": "a calculated one from the Materials Project"}, "ground_state": {"method": "r²SCAN", "program": "dft", "energy_above_hull_meV_per_atom": 66, "magnetic_order": "none"}, "notes_on_the_results": {"notes": ["The electrons are so heavy that they may hop rather than move in bands, which the calculation assumes.", "HSE06's levels were calculated at every k-point. A rough fit to them, from r²SCAN's bands, served only to choose the first of those k-points.", "The bands have a gap of 6.27 eV, against a gap of 4.59 eV in r²SCAN with spin–orbit coupling.", "Within 0.3 eV of their bottom, the conduction bands have minima at the zone-boundary point k = (0.5, 0, 0) (one valley) and at the zone-boundary point k = (0.5, 0, −0.5) (one valley, 0.01 eV higher). Here k is in the reciprocal axes of the conventional cell. Valleys with a barrier of under 15 meV between them count as one. Where two bands cross, the interpolation can make the crossing look like a valley.", "The sums count the calculated bands' states within 1.2 eV of the band edges, with BoltzTraP2's limit on the Fermi function's argument (fd._FD_XMAX) set to 60. For the second set, our script finds the mean squared velocity at each energy in bins of 0.005 meV, on up to eight randomly shifted k-meshes.", "BoltzTraP2 interpolated the bands from 112 k-points that symmetry leaves distinct, and misses further points near the edges by about 2 meV. The crystal's lattice planes lie up to 8.4 Å apart, so each k-point near a band edge was put on a line of 12 across the zone, at right angles to those planes. As a check, the sums were repeated with lines of half as many, and with a Fourier series that is smoother from one line to the next, each time with other random shifts. That changes the given tables of Seebeck coefficients and conductivities by 2% or less, with a coefficient's size taken as at least 86 μV/K and at most 500. Any that it changes by over 5%, or doesn't give, is null, as is an axis's coefficient wherever its conductivity is. So is any mass or power factor that rests on one, or itself changes by over 10%, or whose best doping isn't settled.", "The values without an axis are for grains of all orientations side by side. In so low a symmetry the axes are the conductivity's principal ones, which are found anew at each doping and temperature. It can conduct under 5% as well along the third as it does at best, so the coefficient there is of little use.", "The remaining notes are on the crystal's structure and ground state.", "Learned potentials relaxed some other structures of this formula and put them higher, and DFT didn't calculate them, so one may still be lower."]}, "run_times": {"this_property": ["r²SCAN+SOC single point with band energies, 4 runs (24 atoms, 24 k-points): from 28 s (bands at 6 k-points) to 78 s (bands at 32 k-points) on 16 vCPUs, summing to 3.1 min.", "Gaussian-process model of a hybrid's correction to the bands, 4 runs: 1 to 2 s each on 4 vCPUs (AMD EPYC), summing to 5 s.", "HSE06+SOC single point with band energies, 4 runs (24 atoms, 12 k-points, light settings): from 86 s (bands at 5 k-points) to 3.8 min (bands at 9 k-points) on 32 vCPUs (Intel Xeon), summing to 10 min.", "HSE06+SOC single point with band energies, 3 runs (24 atoms, 12 k-points, light settings): from 8.2 min (bands at 40 k-points) to 13 min (bands at 69 k-points) on 32 vCPUs (Intel Xeon), summing to 30 min.", "BoltzTraP2, band interpolation and Boltzmann transport, 3 runs (24 atoms, 13 bands): from 17 s (64 irreducible k-points) to 19 s (112 irreducible k-points) on 4 vCPUs (Intel Xeon), summing to 53 s.", "BoltzTraP2, band interpolation and search for valleys (24 atoms, 13 bands, 32 irreducible k-points): 2 s on 4 vCPUs (Intel Xeon).", "Together these used 23 vCPU-hours."]}}